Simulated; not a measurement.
{"material": "amorphous SiO₂/largely crystalline HfO₂ with an oxide layer of 75% Ta and 25% Ca", "family": "dipole layers between amorphous silica and largely crystalline hafnia", "design": {"dopant": "Ca", "codopant": "Ta", "share": 75}, "added_cations_1e14_per_cm2": {"Ca": 1.81, "Ta": 5.44}, "method": "Learned potentials made this structure. NEP89 quenched the two films, and PET-MAD relaxed them, and then, with every mass set to 25 u, melted the middle of the stack at 5000 K, held it at 3200 K for 4.5 ps, cooled it to 1400 K in 9 ps and then to 100 K, and relaxed it. r²SCAN at 500 eV (PAW, Γ point, dipole correction) then relaxed it for up to 12 steps, towards 0.12 eV/Å. Atoms tagged 0 stayed where the potentials put them, and those tagged 2 moved as one body. The undoped stacks' and crystalline oxides' values were calculated beforehand in the DFT code, with the same PAW files. A threshold shift is the vacuum step of a blank, which is the same stack with a layer of HfO₂, less this stack's.", "check_against_measurements": "This method missed its check: for six elements, differences between mean shifts were 0.32 V off, where 0.25 was allowed and predicting no change gives 0.44. That supports a large change's direction, and not its size. The other quantities are unchecked. No measured shift was compared for Ca.", "limits": "There is no silicon channel, gate metal or fixed charge, and the layer was put at the interface by hand. The potentials have no explicit long-range electrostatics. PET-MAD's energies favour large dipoles more than r²SCAN's do, so it probably exaggerates differences between layers. The slab's free faces can set its gap. The melt's height is fixed by an assumed volume for each oxide, which the added thickness mostly repeats.", "note": "This is one small glass. Its step scatters from glass to glass by 0.6 to 1.2 V, depending on the layer, so only the mean of many is a prediction. A state's shares are as the DFT code divides it among the atoms, and another division would give other shares.", "zero_of_the_shifts": "The blank only adds HfO₂ to HfO₂, which should shift nothing, yet its vacuum step lies 0.26 ± 0.05 V from that of the stack with no layer, for an unknown cause. So the zero of these shifts is unsure by about that much, and those from the blank were mostly more negative than the measured ones.", "threshold_shift_of_all_cells_V": {"mean": -0.268, "standard_error": 0.07, "cells": 128, "mean_from_the_stack_with_no_layer": -0.003}, "r2SCAN": {"vacuum_step_hafnia_less_silica_eV": -0.745, "slab_gap_eV": 3.867, "highest_filled_state_shares": {"O": 0.95, "Si": 0.0, "Hf": 0.04, "Ta": 0.01, "Ca": 0.0}, "lowest_empty_state_shares": {"O": 0.36, "Si": 0.0, "Hf": 0.16, "Ta": 0.46, "Ca": 0.01}, "threshold_shift_V": -0.206, "largest_force_left_eV_per_angstrom": 0.108, "dopants": {"Ca": {"effective_coordination_number": 5.37, "oxygen_bond_angstrom": 2.438, "share_of_its_oxygens_on_Si": 0.27, "share_of_its_oxygens_on_Hf": 0.55}, "Ta": {"effective_coordination_number": 4.63, "oxygen_bond_angstrom": 1.916, "share_of_its_oxygens_on_Si": 0.19, "share_of_its_oxygens_on_Hf": 0.7}}, "Si_O_Si_bridges": 44, "oxygens_on_one_Si": 8, "O_O_bonds": 0}, "structure_from_the_learned_potentials": {"cell_angstrom": [10.5, 10.5, 29.0], "elements": "O O O O Si O O Si O O O Si O O Si O O Si O O O O O O O O O O Si O Si O Si O O Si O Si O O O O Si O Si O O Si O O Si Si Si O O Si O O O O O Si Si O Si Si O Si Si Si O O O O O O O O O O Hf Hf Hf Hf Hf O Hf O O Hf Hf O O O O O O O O Hf O O O Hf Hf O Hf O O Hf Hf O Hf O O Hf O O O O O O Hf O O Hf Hf Hf O O Hf Hf Hf O Hf O O O O O O O O O Ta Ta O Ta O O O O O O O O O O Ta O O Ca O Ta O Ca Ta O O", "tags": "0100001010110000100011001011011001110111011010101010100011111110001101102121212122212111221212222211221212211112222121111221121121112222111112211111111111111111111111111", "positions_angstrom": [[1.927, 1.31, 7.442], [0.533, 9.218, 12.005], [3.949, 4.829, 5.671], [0.362, 1.265, 5.321], [1.901, 1.433, 5.809], [4.692, 8.739, 5.187], [8.919, 5.675, 11.272], [2.369, 4.428, 5.801], [1.43, 1.638, 12.035], [0.579, 6.617, 7.245], [9.684, 7.553, 13.975], [2.252, 6.461, 12.652], [9.398, 4.539, 7.022], [5.057, 4.369, 7.872], [8.849, 8.543, 5.867], [2.846, 0.21, 5.295], [8.46, 8.974, 12.067], [0.757, 1.27, 8.559], [10.086, 7.746, 5.146], [2.122, 8.178, 5.666], [9.024, 1.006, 11.613], [7.17, 4.53, 14.334], [7.41, 8.107, 5.234], [7.438, 3.297, 8.247], [5.024, 3.877, 12.425], [5.612, 6.641, 6.481], [4.724, 7.944, 9.407], [0.959, 6.383, 11.668], [5.364, 5.053, 6.441], [0.351, 3.899, 11.593], [4.401, 2.933, 11.258], [6.166, 9.104, 7.305], [8.04, 3.655, 6.77], [2.932, 3.499, 10.897], [0.119, 5.212, 9.351], [8.734, 8.435, 9.033], [9.86, 1.13, 7.754], [0.822, 9.092, 10.377], [5.374, 2.873, 9.97], [0.904, 2.546, 9.503], [2.357, 2.89, 5.248], [8.223, 9.884, 9.583], [7.499, 6.2, 10.722], [6.804, 4.389, 5.96], [1.445, 2.854, 10.995], [1.598, 4.3, 7.257], [4.17, 9.316, 11.573], [5.981, 8.136, 5.997], [6.546, 0.135, 11.521], [1.528, 5.65, 5.046], [5.037, 0.089, 11.018], [9.491, 1.085, 6.167], [6.136, 3.902, 8.999], [8.904, 10.156, 5.715], [3.611, 9.394, 7.493], [0.962, 7.053, 5.728], [4.277, 1.367, 11.678], [10.18, 8.166, 9.71], [7.682, 7.368, 9.642], [0.888, 10.494, 9.571], [6.643, 5.077, 9.96], [8.077, 10.292, 11.172], [3.703, 8.015, 10.683], [8.875, 8.168, 7.441], [4.966, 9.235, 8.384], [0.256, 5.11, 7.76], [6.618, 6.502, 12.065], [10.454, 5.336, 10.954], [3.306, 9.262, 5.893], [9.741, 8.846, 13.067], [5.07, 0.007, 9.386], [8.444, 2.309, 5.947], [2.556, 6.684, 23.892], [2.513, 0.297, 20.13], [2.552, 1.434, 23.895], [9.505, 1.677, 16.335], [6.054, 9.124, 23.95], [9.606, 0.473, 20.305], [4.301, 1.474, 21.94], [1.158, 1.199, 14.808], [9.555, 5.312, 22.42], [4.304, 2.727, 23.524], [0.805, 7.976, 23.522], [8.168, 3.177, 15.569], [7.803, 7.976, 23.522], [3.767, 7.524, 16.326], [9.582, 4.57, 18.325], [0.855, 6.836, 15.944], [7.803, 1.476, 21.94], [0.804, 2.726, 23.523], [0.652, 1.802, 19.674], [2.555, 9.124, 23.954], [9.47, 5.526, 20.252], [0.806, 4.198, 22.134], [0.8, 1.475, 21.938], [2.555, 3.875, 23.952], [9.553, 6.68, 23.892], [7.802, 6.726, 21.937], [2.603, 4.765, 16.464], [9.23, 7.185, 15.981], [6.052, 6.683, 23.892], [9.554, 3.872, 23.945], [7.392, 1.024, 18.032], [2.557, 0.062, 22.425], [0.546, 7.068, 19.918], [6.054, 1.434, 23.895], [6.054, 5.313, 22.421], [0.786, 3.308, 18.077], [9.498, 4.695, 16.24], [10.267, 1.434, 13.127], [4.28, 1.501, 19.796], [7.804, 9.449, 22.134], [6.054, 0.063, 22.424], [9.555, 9.12, 23.946], [6.055, 3.874, 23.949], [7.852, 1.398, 19.882], [4.302, 6.724, 21.935], [8.667, 6.576, 17.976], [2.282, 5.24, 13.74], [2.312, 7.682, 13.732], [5.919, 9.461, 16.718], [4.304, 4.197, 22.135], [4.304, 7.975, 23.522], [2.636, 2.889, 19.77], [3.582, 8.348, 18.925], [7.805, 2.727, 23.523], [5.826, 0.917, 16.988], [7.925, 7.098, 19.826], [4.304, 9.447, 22.136], [0.788, 5.753, 18.413], [2.424, 4.548, 18.557], [4.551, 6.936, 19.823], [9.556, 0.062, 22.422], [0.808, 9.449, 22.136], [2.555, 5.312, 22.422], [7.804, 4.199, 22.133], [5.981, 0.384, 20.333], [9.312, 2.87, 19.543], [6.195, 7.993, 19.641], [6.54, 2.022, 15.537], [2.553, 5.83, 20.246], [9.555, 1.43, 23.895], [0.803, 6.723, 21.938], [9.638, 9.098, 16.471], [5.971, 4.105, 18.781], [0.141, 0.179, 16.218], [4.443, 5.343, 18.463], [5.884, 5.299, 13.333], [4.804, 6.213, 14.484], [2.009, 9.729, 16.356], [7.481, 4.014, 17.698], [2.233, 8.366, 10.136], [3.559, 6.688, 11.629], [4.922, 9.166, 14.224], [6.25, 5.49, 20.212], [1.07, 8.59, 18.823], [0.848, 0.634, 18.036], [4.877, 2.713, 18.034], [5.489, 8.095, 15.547], [4.036, 0.426, 18.052], [6.21, 2.877, 20.148], [2.781, 9.869, 13.966], [9.436, 8.173, 20.296], [2.529, 6.388, 15.431], [9.839, 10.166, 14.055], [0.871, 3.441, 15.604], [2.443, 9.7, 18.25], [7.25, 7.338, 15.438], [9.471, 2.935, 14.055]]}, "structure_after_r2SCAN": {"cell_angstrom": [10.5, 10.5, 29.0], "elements": "O O O O Si O O Si O O O Si O O Si O O Si O O O O O O O O O O Si O Si O Si O O Si O Si O O O O Si O Si O O Si O O Si Si Si O O Si O O O O O Si Si O Si Si O Si Si Si O O O O O O O O O O Hf Hf Hf Hf Hf O Hf O O Hf Hf O O O O O O O O Hf O O O Hf Hf O Hf O O Hf Hf O Hf O O Hf O O O O O O Hf O O Hf Hf Hf O O Hf Hf Hf O Hf O O O O O O O O O Ta Ta O Ta O O O O O O O O O O Ta O O Ca O Ta O Ca Ta O O", "tags": "0100001010110000100011001011011001110111011010101010100011111110001101102121212122212111221212222211221212211112222121111221121121112222111112211111111111111111111111111", "positions_angstrom": [[1.927, 1.31, 7.442], [0.607, 9.256, 11.927], [3.949, 4.829, 5.671], [0.362, 1.265, 5.321], [1.901, 1.433, 5.809], [4.692, 8.739, 5.187], [8.921, 5.619, 11.255], [2.369, 4.428, 5.801], [1.476, 1.62, 11.911], [0.579, 6.617, 7.245], [9.784, 7.602, 13.821], [2.27, 6.5, 12.56], [9.398, 4.539, 7.022], [5.057, 4.369, 7.872], [8.849, 8.543, 5.867], [2.846, 0.21, 5.295], [8.52, 9.018, 11.979], [0.757, 1.27, 8.559], [10.086, 7.746, 5.146], [2.122, 8.178, 5.666], [9.034, 1.059, 11.506], [7.21, 4.69, 14.258], [7.41, 8.107, 5.234], [7.438, 3.297, 8.247], [5.037, 3.876, 12.418], [5.612, 6.641, 6.481], [4.767, 7.928, 9.372], [0.96, 6.419, 11.6], [5.364, 5.053, 6.441], [0.441, 3.914, 11.569], [4.444, 2.922, 11.249], [6.166, 9.104, 7.305], [8.04, 3.655, 6.77], [2.993, 3.49, 10.814], [0.119, 5.212, 9.341], [8.746, 8.444, 9.022], [9.86, 1.13, 7.754], [0.87, 9.089, 10.313], [5.424, 2.845, 9.97], [0.891, 2.58, 9.454], [2.357, 2.89, 5.248], [8.211, 9.897, 9.522], [7.521, 6.192, 10.694], [6.804, 4.389, 5.96], [1.504, 2.867, 10.919], [1.598, 4.3, 7.257], [4.167, 9.304, 11.512], [5.981, 8.136, 5.997], [6.565, 0.126, 11.489], [1.528, 5.65, 5.046], [5.055, 0.082, 11.003], [9.491, 1.085, 6.167], [6.14, 3.899, 8.996], [8.904, 10.156, 5.715], [3.611, 9.394, 7.493], [0.962, 7.053, 5.728], [4.302, 1.357, 11.686], [10.203, 8.187, 9.67], [7.723, 7.353, 9.619], [0.932, 10.499, 9.538], [6.63, 5.088, 9.944], [8.097, 10.33, 11.105], [3.722, 7.997, 10.62], [8.875, 8.168, 7.441], [4.966, 9.235, 8.384], [0.256, 5.11, 7.76], [6.635, 6.567, 12.006], [10.466, 5.332, 10.941], [3.306, 9.262, 5.893], [9.81, 8.922, 12.962], [5.063, 0.016, 9.37], [8.444, 2.309, 5.947], [2.667, 6.97, 23.654], [2.604, 0.559, 19.89], [2.663, 1.72, 23.657], [9.595, 1.832, 16.141], [6.164, 9.41, 23.713], [9.713, 0.726, 20.064], [4.412, 1.76, 21.703], [1.201, 1.34, 14.608], [9.665, 5.598, 22.183], [4.415, 3.013, 23.287], [0.916, 8.262, 23.284], [8.257, 3.311, 15.426], [7.914, 8.262, 23.284], [3.866, 7.732, 16.198], [9.689, 4.785, 18.132], [0.971, 7.05, 15.828], [7.914, 1.762, 21.702], [0.915, 3.012, 23.285], [0.76, 2.03, 19.454], [2.665, 9.41, 23.716], [9.577, 5.787, 20.03], [0.916, 4.484, 21.896], [0.911, 1.761, 21.701], [2.665, 4.161, 23.714], [9.663, 6.966, 23.655], [7.912, 7.012, 21.7], [2.707, 4.946, 16.302], [9.319, 7.298, 15.814], [6.163, 6.969, 23.655], [9.665, 4.158, 23.708], [7.497, 1.273, 17.794], [2.667, 0.348, 22.188], [0.65, 7.316, 19.684], [6.164, 1.72, 23.657], [6.164, 5.599, 22.184], [0.89, 3.515, 17.891], [9.618, 4.885, 16.035], [10.294, 1.542, 13.005], [4.402, 1.751, 19.555], [7.914, 9.735, 21.897], [6.165, 0.349, 22.187], [9.665, 9.406, 23.708], [6.165, 4.16, 23.711], [7.961, 1.645, 19.644], [4.412, 7.01, 21.698], [8.735, 6.749, 17.765], [2.308, 5.315, 13.67], [2.394, 7.774, 13.568], [6.05, 9.639, 16.536], [4.414, 4.483, 21.897], [4.414, 8.261, 23.285], [2.772, 3.136, 19.563], [3.679, 8.623, 18.785], [7.915, 3.013, 23.285], [5.928, 1.105, 16.76], [8.023, 7.356, 19.599], [4.415, 9.733, 21.898], [0.885, 5.962, 18.207], [2.529, 4.776, 18.371], [4.664, 7.179, 19.595], [9.666, 0.348, 22.185], [0.918, 9.735, 21.898], [2.665, 5.598, 22.184], [7.914, 4.485, 21.896], [6.089, 0.648, 20.089], [9.404, 3.113, 19.339], [6.293, 8.245, 19.398], [6.633, 2.16, 15.28], [2.667, 6.086, 20.021], [9.665, 1.716, 23.657], [0.914, 7.009, 21.7], [9.731, 9.218, 16.3], [6.076, 4.347, 18.545], [0.217, 0.306, 16.044], [4.546, 5.577, 18.235], [5.884, 5.365, 13.258], [4.84, 6.342, 14.387], [2.089, 9.93, 16.149], [7.591, 4.203, 17.468], [2.265, 8.345, 10.044], [3.579, 6.653, 11.529], [4.988, 9.352, 14.062], [6.364, 5.738, 19.974], [1.173, 8.805, 18.559], [0.942, 0.844, 17.817], [4.999, 2.935, 17.794], [5.58, 8.283, 15.378], [4.14, 0.658, 17.811], [6.293, 3.139, 19.926], [2.832, 10.018, 13.774], [9.543, 8.43, 20.017], [2.628, 6.582, 15.304], [9.887, 10.26, 13.923], [0.978, 3.619, 15.403], [2.545, 9.942, 18.059], [7.329, 7.508, 15.265], [9.506, 3.079, 13.871]]}, "run_times": ["melt and quench of 2 cells with the learned potential PET-MAD, 64 runs (169 atoms): 2,121 to 4,996 s each on 4 vCPUs (AMD EPYC, Intel Xeon).", "r²SCAN relaxation, 128 runs (169 atoms): 104 to 1,045 s each on 16 vCPUs (AMD EPYC, Intel Xeon).", "HSE06 single point, 4 runs (169 atoms): 406 to 755 s each on 16 vCPUs (AMD EPYC)."]}